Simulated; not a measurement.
{"series": "XPS lines: interstitial O in a stack of SiO₂ on Si(110), by its depth at interface 1, Si(110) under SiO₂", "what_changes": "its depth. The atom with the hole differs too, as each member says", "about": "These values are gathered from the members' own records, and the series may have further members that aren't given here. A pair of members is compared in the methods that have both. The methods disagree on it if two put it in opposite orders, each by more than any stated margin, and it's otherwise too close to tell if one is within that margin. Signs are counted likewise. A percentage is null where the mean size is within the margin. Agreement between methods doesn't show that they're right.", "quantities": [{"quantity": "the added atom's O 1s binding energy from the valence edge of Si, in eV, with the defect in charge 0", "methods_and_checks": ["XPS binding energies by ΔSCF in VASP 6.6.1, with plane waves to 420 eV and PAW potentials, in the screened hybrid HSE06, the meta-GGA r²SCAN and the GGA PBEsol, each self-consistent. A binding energy is the total energy with one core electron taken from one atom, less the ground state's, with the atoms held. The valence electrons relax about the hole. The hole is spherical and has no spin, and the other core electrons are frozen, so there are no multiplets, spin–orbit splittings, satellites or widths. The structures were relaxed beforehand in our DFT code's HSE06. The runs have the one k-point (¼, ¼, ¼). The electron leaves the cell, and the hole's periodic images are removed by this study's own solution of Komsa and Pasquarello's model, with the layers' calculated optical permittivities. That leaves a lone hole at its nearest interface, with the thick layer on each side going on for ever, and with any layer of under 8.5 Å between them as it is. No layer has free carriers. The defect has the lowest form that a search found near its site, from starts that were built by rule or proposed by learned potentials. It's named as it was built, and its bonds show what it became. Only a few of the added and near atoms have a hole. Most near ones were picked for a bond to an added atom or for the largest change of their potential in our DFT code, so they aren't typical. Each charge has the spin that a search for lower electronic states found in our DFT code, and keeps it with the hole. Of the charges that stayed at the defect, those given are up to three that HSE06 has lowest as the Fermi level crosses the gap of Si, with the one at its top, and the neutral one of a bare O vacancy. None under −4 was tried, and those over +4 only for some impurities and added protons. The defect's own images are removed by that model too, with static permittivities, and its cell is lined up with the clean stack at the far atoms. Each binding energy is calculated as a difference from the same line in a gas, and put on an absolute scale by the measured O 1s at 539.9 eV in H₂O (as given in Huang, J. Chem. Theory Comput., 20, 7990, 2024). A shift uses no measured value. The valence edge of Si is its bulk's, at the layer's middle in the clean stack, in each functional's own bands, and a crystal's includes spin–orbit coupling. Its distance from this cell's last filled level is our DFT code's, with r²SCAN's for PBEsol. A measurement from the Fermi level is higher by that level's height over the edge. Against measurements, this study's HSE06 values (r²SCAN's at metals) were off on average by 0.32 eV (28.4%) in 55 shifts of atoms at interfaces or defects (with the right sign in 50 of the 51 of 0.3 eV or more), 0.33 eV (12.1%) in 16 shifts between layers (with the right sign in 16 of the 16 of 0.3 eV or more) and 0.42 eV (42% of a typical shift of 1 eV) in 38 lines counted from another element's or from a metal's Fermi level. Our marks are 25% with nine right signs in ten for each of the first two groups, and 0.5 eV for the third. By those, the first misses. Without GeO₂'s values, whose miss led us to change Ge's PAW file, the first group was 0.29 eV (26.6%) off, and the first misses. 49 more measured values have no calculated one. A measured peak's assignment to a bonding is itself often inferred, and some were measured on another shell, as Ga's and Ge's 3d. Of the shifts in the first two groups, O's 12 were 0.50 eV (32.1%) off. As a test of the frozen core, HSE06's shifts between gas molecules were set against all-electron ΔSCF in PySCF: O 1s was, on average over 15 shifts, 0.02 eV (1%) off. Each value is one atom's, in one small model, and atoms of one bonding differ by a few tenths of an eV in a glass. The core is frozen but for the hole."], "members": [{"member": "interstitial O, 7.9 Å into the Si from interface 1: O232, added, with bonds to two Si", "HSE06": 530.36, "r²SCAN": 530.69, "PBEsol": 530.92}, {"member": "interstitial O, 2.0 Å into the Si from interface 1: O232, added, with bonds to two Si"}, {"member": "interstitial O, 0.7 Å into the Si from interface 1: O232, added, with bonds to two Si", "HSE06": 530.54, "r²SCAN": 530.86, "PBEsol": 531.07}, {"member": "interstitial O, 0.3 Å into the Si from interface 1: O232, added, with bonds to two Si", "HSE06": 530.84, "r²SCAN": 531.17, "PBEsol": 531.35}]}, {"quantity": "the change that the defect makes in an atom's Si 2p binding energy, in eV, with the defect in charge 0", "methods_and_checks": ["XPS binding energies by ΔSCF in VASP 6.6.1, with plane waves to 420 eV and PAW potentials, in the screened hybrid HSE06, the meta-GGA r²SCAN and the GGA PBEsol, each self-consistent. A binding energy is the total energy with one core electron taken from one atom, less the ground state's, with the atoms held. The valence electrons relax about the hole. The hole is spherical and has no spin, and the other core electrons are frozen, so there are no multiplets, spin–orbit splittings, satellites or widths. The structures were relaxed beforehand in our DFT code's HSE06. The runs have the one k-point (¼, ¼, ¼). The electron leaves the cell, and the hole's periodic images are removed by this study's own solution of Komsa and Pasquarello's model, with the layers' calculated optical permittivities. That leaves a lone hole at its nearest interface, with the thick layer on each side going on for ever, and with any layer of under 8.5 Å between them as it is. No layer has free carriers. The defect has the lowest form that a search found near its site, from starts that were built by rule or proposed by learned potentials. It's named as it was built, and its bonds show what it became. Only a few of the added and near atoms have a hole. Most near ones were picked for a bond to an added atom or for the largest change of their potential in our DFT code, so they aren't typical. Each charge has the spin that a search for lower electronic states found in our DFT code, and keeps it with the hole. Of the charges that stayed at the defect, those given are up to three that HSE06 has lowest as the Fermi level crosses the gap of Si, with the one at its top, and the neutral one of a bare O vacancy. None under −4 was tried, and those over +4 only for some impurities and added protons. The defect's own images are removed by that model too, with static permittivities, and its cell is lined up with the clean stack at the far atoms. Each binding energy is calculated as a difference from the same line in a gas, and put on an absolute scale by the measured Si 2p at 107.3 eV in SiH₄ (as given in Ozaki, arXiv:1607.05544, 2016). A shift uses no measured value. The valence edge of Si is its bulk's, at the layer's middle in the clean stack, in each functional's own bands, and a crystal's includes spin–orbit coupling. Its distance from this cell's last filled level is our DFT code's, with r²SCAN's for PBEsol. A measurement from the Fermi level is higher by that level's height over the edge. Against measurements, this study's HSE06 values (r²SCAN's at metals) were off on average by 0.32 eV (28.4%) in 55 shifts of atoms at interfaces or defects (with the right sign in 50 of the 51 of 0.3 eV or more), 0.33 eV (12.1%) in 16 shifts between layers (with the right sign in 16 of the 16 of 0.3 eV or more) and 0.42 eV (42% of a typical shift of 1 eV) in 38 lines counted from another element's or from a metal's Fermi level. Our marks are 25% with nine right signs in ten for each of the first two groups, and 0.5 eV for the third. By those, the first misses. Without GeO₂'s values, whose miss led us to change Ge's PAW file, the first group was 0.29 eV (26.6%) off, and the first misses. 49 more measured values have no calculated one. A measured peak's assignment to a bonding is itself often inferred, and some were measured on another shell, as Ga's and Ge's 3d. Of the shifts in the first two groups, Si's 36 were 0.20 eV (10.8%) off. As a test of the frozen core, HSE06's shifts between gas molecules were set against all-electron ΔSCF in PySCF: Si 2p was, on average over 5 shifts, 0.26 eV (12%) too large. Each value is one atom's, in one small model, and atoms of one bonding differ by a few tenths of an eV in a glass. The core is frozen but for the hole."], "members": [{"member": "interstitial O, 7.9 Å into the Si from interface 1: Si64, bonded to the added O, with bonds to three Si and one O", "HSE06": 0.57, "r²SCAN": 0.6, "PBEsol": 0.52}, {"member": "interstitial O, 7.9 Å into the Si from interface 1: Si80, bonded to the added O, with bonds to three Si and one O", "HSE06": 0.57, "PBEsol": 0.51}, {"member": "interstitial O, 2.0 Å into the Si from interface 1: Si101, bonded to the added O, with bonds to three Si and one O", "HSE06": 0.7}, {"member": "interstitial O, 2.0 Å into the Si from interface 1: Si112, bonded to the added O, with bonds to two O and two Si"}, {"member": "interstitial O, 0.7 Å into the Si from interface 1: Si113, bonded to the added O, with bonds to three Si and one O", "HSE06": 0.75, "r²SCAN": 0.77, "PBEsol": 0.68}, {"member": "interstitial O, 0.7 Å into the Si from interface 1: Si117, bonded to the added O, with bonds to two O and two Si", "HSE06": 0.46, "r²SCAN": 0.49, "PBEsol": 0.42}, {"member": "interstitial O, 0.3 Å into the Si from interface 1: Si109, bonded to the added O, with bonds to two O and two Si", "HSE06": 0.56, "r²SCAN": 0.6, "PBEsol": 0.53}, {"member": "interstitial O, 0.3 Å into the Si from interface 1: Si112, bonded to the added O, with bonds to two O and two Si", "HSE06": 0.53, "r²SCAN": 0.57, "PBEsol": 0.5}]}, {"quantity": "the change that the defect makes in an atom's O 1s binding energy, in eV, with the defect in charge 0", "methods_and_checks": ["XPS binding energies by ΔSCF in VASP 6.6.1, with plane waves to 420 eV and PAW potentials, in the screened hybrid HSE06, the meta-GGA r²SCAN and the GGA PBEsol, each self-consistent. A binding energy is the total energy with one core electron taken from one atom, less the ground state's, with the atoms held. The valence electrons relax about the hole. The hole is spherical and has no spin, and the other core electrons are frozen, so there are no multiplets, spin–orbit splittings, satellites or widths. The structures were relaxed beforehand in our DFT code's HSE06. The runs have the one k-point (¼, ¼, ¼). The electron leaves the cell, and the hole's periodic images are removed by this study's own solution of Komsa and Pasquarello's model, with the layers' calculated optical permittivities. That leaves a lone hole at its nearest interface, with the thick layer on each side going on for ever, and with any layer of under 8.5 Å between them as it is. No layer has free carriers. The defect has the lowest form that a search found near its site, from starts that were built by rule or proposed by learned potentials. It's named as it was built, and its bonds show what it became. Only a few of the added and near atoms have a hole. Most near ones were picked for a bond to an added atom or for the largest change of their potential in our DFT code, so they aren't typical. Each charge has the spin that a search for lower electronic states found in our DFT code, and keeps it with the hole. Of the charges that stayed at the defect, those given are up to three that HSE06 has lowest as the Fermi level crosses the gap of Si, with the one at its top, and the neutral one of a bare O vacancy. None under −4 was tried, and those over +4 only for some impurities and added protons. The defect's own images are removed by that model too, with static permittivities, and its cell is lined up with the clean stack at the far atoms. Each binding energy is calculated as a difference from the same line in a gas, and put on an absolute scale by the measured O 1s at 539.9 eV in H₂O (as given in Huang, J. Chem. Theory Comput., 20, 7990, 2024). A shift uses no measured value. The valence edge of Si is its bulk's, at the layer's middle in the clean stack, in each functional's own bands, and a crystal's includes spin–orbit coupling. Its distance from this cell's last filled level is our DFT code's, with r²SCAN's for PBEsol. A measurement from the Fermi level is higher by that level's height over the edge. Against measurements, this study's HSE06 values (r²SCAN's at metals) were off on average by 0.32 eV (28.4%) in 55 shifts of atoms at interfaces or defects (with the right sign in 50 of the 51 of 0.3 eV or more), 0.33 eV (12.1%) in 16 shifts between layers (with the right sign in 16 of the 16 of 0.3 eV or more) and 0.42 eV (42% of a typical shift of 1 eV) in 38 lines counted from another element's or from a metal's Fermi level. Our marks are 25% with nine right signs in ten for each of the first two groups, and 0.5 eV for the third. By those, the first misses. Without GeO₂'s values, whose miss led us to change Ge's PAW file, the first group was 0.29 eV (26.6%) off, and the first misses. 49 more measured values have no calculated one. A measured peak's assignment to a bonding is itself often inferred, and some were measured on another shell, as Ga's and Ge's 3d. Of the shifts in the first two groups, O's 12 were 0.50 eV (32.1%) off. As a test of the frozen core, HSE06's shifts between gas molecules were set against all-electron ΔSCF in PySCF: O 1s was, on average over 15 shifts, 0.02 eV (1%) off. Each value is one atom's, in one small model, and atoms of one bonding differ by a few tenths of an eV in a glass. The core is frozen but for the hole."], "members": [{"member": "interstitial O, 2.0 Å into the Si from interface 1: O179, 4.0 Å from the defect's centre, with bonds to two Si", "HSE06": 0.09, "r²SCAN": 0.09, "PBEsol": 0.08}, {"member": "interstitial O, 0.7 Å into the Si from interface 1: O193, 3.4 Å from the defect's centre, with bonds to two Si", "HSE06": -0.07, "r²SCAN": -0.06, "PBEsol": -0.05}, {"member": "interstitial O, 0.3 Å into the Si from interface 1: O193, 3.2 Å from the defect's centre, with bonds to two Si", "HSE06": -0.02, "r²SCAN": -0.01, "PBEsol": -0.01}], "agreement": {"margin": 0.1, "all methods": {"on_each_member's_sign": {"agree": 0, "disagree": 0, "too_close_to_tell": 3}, "on_each_pair's_order": {"agree": 1, "disagree": 0, "too_close_to_tell": 2}}, "r²SCAN against HSE06": {"on_each_member's_sign": {"agree": 0, "disagree": 0, "too_close_to_tell": 3}, "on_each_pair's_order": {"agree": 1, "disagree": 0, "too_close_to_tell": 2}, "mean_difference": 0.00667, "mean_absolute_difference_as_percent_of_the_mean_size": null, "mean_absolute_difference_in_changes_between_members_as_percent_of_their_mean_size": 6.3}, "PBEsol against HSE06": {"on_each_member's_sign": {"agree": 0, "disagree": 0, "too_close_to_tell": 3}, "on_each_pair's_order": {"agree": 1, "disagree": 0, "too_close_to_tell": 2}, "mean_difference": 0.00667, "mean_absolute_difference_as_percent_of_the_mean_size": null, "mean_absolute_difference_in_changes_between_members_as_percent_of_their_mean_size": 18.8}}}]}